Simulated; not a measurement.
{"formula": "RbAuSe2S", "space_group": "C2/c", "property": "effective masses", "method": {"name": "r²SCAN+rVV10 without spin–orbit coupling or phonons, as the bare bands' conductivity masses, averaged over each edge's carriers at 300 K", "program": "The DFT code and BoltzTraP2 26.3.1", "known_error": "In our tests against HSE06 with spin–orbit coupling, r²SCAN's mean masses were 8% off for the electrons of 12 semiconductors and 13% off for the holes of nine, which were mostly too light."}, "notes": ["A carrier's mass is the harmonic mean over directions.", "The distance to the next band is the least at one k-point, among the states within 0.1 eV of the edge.", "Coordinates of k are in the reciprocal axes of the conventional cell.", "The remaining notes are on the crystal's structure and ground state.", "The gap in r²SCAN+rVV10 is typically 20 to 30% too narrow, by our tests."], "structure": {"cell": {"a": 6.408, "b": 12.514, "c": 7.55, "beta": 107.02}, "sites": [["Rb", "4e", 0, 0.1627, 0.25], ["Au", "4e", 0, 0.4345, 0.25], ["Se", "8f", 0.246, 0.4194, 0.0621], ["S", "4e", 0, 0.8104, 0.25]], "relaxed_in": "r²SCAN+rVV10", "starting_structure": "a calculated one, made by putting other elements into a structure from the Materials Project or the Crystallography Open Database and relaxing it with the learned potential PET-OMat"}, "values": {"electron_mass_mₑ": 1.1, "electron_masses_by_direction_mₑ": {"at 21° from the normal to the bc plane": 0.75, "at 12° from [10−1]": 1.1, "along b": 1.8}, "electron_density_of_states_mass_mₑ": 1.3, "effective_density_of_conduction_states_at_300_K_per_cm3": 3.7e+19, "conduction_bottom_at": "zone-boundary point k = (0, 1, 0)", "distance_to_the_next_conduction_band_eV": 0.35, "hole_mass_mₑ": 0.78, "hole_masses_by_direction_mₑ": {"at 19° from the normal to the bc plane": 0.47, "at 19° from c": 1.1, "along b": 1.2}, "hole_density_of_states_mass_mₑ": 1.3, "effective_density_of_valence_states_at_300_K_per_cm3": 3.7e+19, "valence_top_at": "near k = (0.4, 1, −0.4)", "distance_to_the_next_valence_band_eV": 0.2}, "ground_state": {"method": "r²SCAN+rVV10", "program": "dft", "energy_above_hull_meV_per_atom": 62, "magnetic_order": "none"}, "run_times": {"this_property": ["r²SCAN+rVV10 single point with band energies, 6 runs (10 atoms, 40 k-points): from 5 s (bands at 69 k-points) to 19 s (bands at 320 k-points) on 16 vCPUs, summing to 73 s.", "r²SCAN+rVV10 single point with band energies (10 atoms, 40 k-points, bands at 1 k-point): 5 s on 4 vCPUs (AMD EPYC).", "BoltzTraP2, band interpolation and Boltzmann transport (10 atoms, 5 bands, 649 irreducible k-points): 29 s on 4 vCPUs (AMD EPYC).", "Together these used 22 vCPU-minutes."]}}